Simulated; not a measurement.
{"formula": "ZrIrIn2", "space_group": "Cmcm", "property": "orbital make-up of the electronic states", "method": {"name": "r²SCAN, with Löwdin's projections of the states", "program": "our DFT code", "known_error": "In our tests on 61 crystals, our DFT code and VASP agreed within 0.05 eV on a centre and 1 point on a share nine times in ten, but another choice of orbitals often changes a share by 10 to 60% of itself, and typically moves a centre by 0.1 eV, or by 0.3 for an early metal's d and 0.7 for a metal's p."}, "notes": ["Our DFT code projects the states on free atoms' orbitals, made orthogonal by Löwdin's method, and our own script averages over energy, so counts and shares are approximate.", "A shell's centre is the mean energy of the middle 80% of its filled states, over all its element's atoms, and its marks are the means around their 10% and 90% points. Its count includes its share of the bonds, so a formally empty shell has one too.", "Energies are from the Fermi level, and states are counted down to −12 eV, or −17 for Zr 4d, In 5s and In 5p. A shell may have gaps between its marks, so its centre is a mean and needn't be a level. Weight in a distant band can pull a mark far out, and the centre too.", "Densities of states are of both spins, and are converged to about 5%, except beside narrow peaks and in dips. Those at the Fermi level are averaged over about 0.1 eV, so beside a steep edge they take in its tail.", "The rest of the states lies in shells that aren't named, such as most elements' outer s, or in no orbital, as between the atoms. Most metals' empty p shells aren't projected on, so their neighbours' counts and shares take in part of that weight.", "These states are calculated without spin–orbit coupling, which would split In 5p and Ir 5d."], "structure": {"cell": {"a": 3.68, "b": 10.434, "c": 8.499}, "sites": [["Zr", "4c", 0, 0.0649, 0.25], ["Ir", "4c", 0, 0.7498, 0.25], ["In", "8f", 0, 0.3639, 0.0484]], "relaxed_in": "r²SCAN", "starting_structure": "a calculated one from the Alexandria database"}, "values": {"filled_shells": {"Zr 4d": {"electrons_per_atom": 2.9, "centre_eV": -2.48, "lower_mark_eV": -5.4, "upper_mark_eV": -0.5}, "Ir 5d": {"electrons_per_atom": 8.1, "centre_eV": -2.94, "lower_mark_eV": -4.5, "upper_mark_eV": -1.4}, "In 5s": {"electrons_per_atom": 1.1, "centre_eV": -6.27, "lower_mark_eV": -8.9, "upper_mark_eV": -2.1}, "In 5p": {"electrons_per_atom": 2.2, "centre_eV": -3.45, "lower_mark_eV": -7.3, "upper_mark_eV": -0.7}}, "states_at_the_fermi_level_per_eV_per_atom": 0.22, "mean_states_per_eV_per_atom_in_ranges_from_the_fermi_level": {"−1.5 to 0 eV": 0.53, "−0.3 to 0 eV": 0.32, "0 to 0.3 eV": 0.21, "0 to 1.5 eV": 0.63}, "shares_at_the_fermi_level_percent": {"Zr 4d": 46, "In 5p": 26, "Ir 5d": 17, "In 5s": 3, "the rest": 7}, "states_at_the_fermi_level_per_eV_per_atom_of_its_element": {"Zr 4d": 0.41, "Ir 5d": 0.15, "In 5s": 0.015, "In 5p": 0.12}}, "ground_state": {"method": "r²SCAN", "program": "our DFT code", "energy_above_hull_meV_per_atom": 93, "magnetic_order": "none"}, "notes_on_the_results": {"notes": ["Within 1.5 eV of the Fermi level the density of states, per eV and atom and averaged over about 0.1 eV, is highest (1.04) at +1.05 eV. Within 1.5 eV of the Fermi level it is lowest (0.20) at +0.20 eV."]}, "run_times": {"this_property": ["Our DFT code, r²SCAN single point with density of states (8 atoms, 500 k-points, 2,888-point k-mesh for the density of states): 42 s on 16 vCPUs (Intel Xeon)."]}}